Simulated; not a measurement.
{"formula": "Ba2Ta6O15(SeO3)2", "space_group": "C2/m", "property": "electric field gradients and quadrupole couplings", "method": {"name": "r²SCAN", "program": "dft", "known_error": "In our tests on 74 crystals, 83 quadrupole couplings of various elements lay typically 10% from the measured ones, and within 25% four times in five, though small ones can be far off."}, "notes": ["The gradients are for atoms at rest. Vzz is the tensor's principal value of largest size. A coupling is the size of eQVzz/h, for the isotope's tabulated quadrupole moment Q (Stone, IAEA, INDC(NDS)-0833, 2021). A site's number counts its element's sites in the structure's order.", "Spin–orbit coupling is left out, which can move the gradients at and beside Ta. In our tests it moved some heavy elements' by next to nothing, and Bi's in Bi₂Se₃ by over half.", "The remaining notes are on the crystal's structure and ground state.", "In a wide-gap oxide of Ti, V, Nb, Ta, Mo or W, the gap in r²SCAN is typically 0 to 15% below the measured edge of absorption, by our tests.", "With spin–orbit coupling a gap in r²SCAN is usually too narrow, so it needn't be nearer the real one than the gap without."], "caution": "Some of these results are doubtful; see the notes after them.", "values": {"sites": {"Ba": {"Vzz_1e21_V_per_m2": 9.72, "asymmetry": 0.18, "isotope": "137Ba", "quadrupole_coupling_size_MHz": 55.5, "highest_NQR_line_MHz": 27.9}, "Ta1": {"Vzz_1e21_V_per_m2": -7.14, "asymmetry": 0.35, "isotope": "181Ta", "quadrupole_coupling_size_MHz": 548, "highest_NQR_line_MHz": 116}, "Ta2": {"Vzz_1e21_V_per_m2": 18.0, "asymmetry": 0.86, "isotope": "181Ta", "quadrupole_coupling_size_MHz": 1378, "highest_NQR_line_MHz": 272}, "Ta3": {"Vzz_1e21_V_per_m2": 18.6, "asymmetry": 0.57, "isotope": "181Ta", "quadrupole_coupling_size_MHz": 1427, "highest_NQR_line_MHz": 295}, "Se": {"Vzz_1e21_V_per_m2": -35.4, "asymmetry": 0.02}, "O1": {"Vzz_1e21_V_per_m2": 1.27, "asymmetry": 0.12, "Vzz_axis": "towards a neighbouring Ta", "isotope": "17O", "quadrupole_coupling_size_MHz": 0.788, "highest_NQR_line_MHz": 0.236}, "O2": {"Vzz_1e21_V_per_m2": 1.39, "asymmetry": 0.17, "Vzz_axis": "at 46° to its shortest bond (to Ta)", "isotope": "17O", "quadrupole_coupling_size_MHz": 0.857, "highest_NQR_line_MHz": 0.256}, "O3": {"Vzz_1e21_V_per_m2": 2.96, "asymmetry": 0.17, "Vzz_axis": "towards a neighbouring Ta", "isotope": "17O", "quadrupole_coupling_size_MHz": 1.83, "highest_NQR_line_MHz": 0.546}, "O4": {"Vzz_1e21_V_per_m2": 13.8, "asymmetry": 0.02, "Vzz_axis": "towards a neighbouring Se", "isotope": "17O", "quadrupole_coupling_size_MHz": 8.56, "highest_NQR_line_MHz": 2.57}, "O5": {"Vzz_1e21_V_per_m2": 2.47, "asymmetry": 0.08, "Vzz_axis": "towards a neighbouring Ta", "isotope": "17O", "quadrupole_coupling_size_MHz": 1.53, "highest_NQR_line_MHz": 0.457}, "O6": {"Vzz_1e21_V_per_m2": 2.26, "asymmetry": 0.43, "Vzz_axis": "towards a neighbouring Ta", "isotope": "17O", "quadrupole_coupling_size_MHz": 1.4, "highest_NQR_line_MHz": 0.405}, "O7": {"Vzz_1e21_V_per_m2": 1.76, "asymmetry": 0.24, "Vzz_axis": "towards a neighbouring Ta", "isotope": "17O", "quadrupole_coupling_size_MHz": 1.09, "highest_NQR_line_MHz": 0.323}, "O8": {"Vzz_1e21_V_per_m2": 13.9, "asymmetry": 0.15, "Vzz_axis": "towards a neighbouring Se", "isotope": "17O", "quadrupole_coupling_size_MHz": 8.58, "highest_NQR_line_MHz": 2.56}}}, "structure": {"cell": {"a": 16.606, "b": 5.667, "c": 9.633, "beta": 97.18}, "sites": [["Ba", "4i", 0.1355, 0, 0.5338], ["Ta", "4i", 0.0996, 0, 0.9188], ["Ta", "4i", 0.3215, 0, 0.83], ["Ta", "4i", 0.4818, 0, 0.3334], ["Se", "4i", 0.2729, 0, 0.2692], ["O", "2a", 0, 0, 0], ["O", "4h", 0, 0.2799, 0.5], ["O", "4i", 0.2073, 0, 0.842], ["O", "4i", 0.3548, 0, 0.396], ["O", "4i", 0.4136, 0, 0.7164], ["O", "8j", 0.0632, 0.2403, 0.7783], ["O", "8j", 0.1458, 0.2502, 0.0519], ["O", "8j", 0.2201, 0.229, 0.333]], "relaxed_in": "r²SCAN", "starting_structure": "a guess, made by putting other elements into another crystal's structure, and relaxing or resizing it with learned potentials"}, "ground_state": {"method": "r²SCAN", "program": "dft", "energy_above_hull_meV_per_atom": 0, "magnetic_order": "none"}, "notes_on_the_results": {"notes": ["By Löwdin's projections, O3's p orbital along the axis of Vzz holds 1.60 electrons, and the two across it 1.69 each on average; O4's p orbital along the axis of Vzz holds 1.40 electrons, and the two across it 1.77 each on average; O8's p orbital along the axis of Vzz holds 1.40 electrons, and the two across it 1.78 each on average. These counts move charge from anions to cations, so they compare only between sites with like neighbours, and to about 0.03 electron. In our tests such counts followed large changes of a gradient, but not always those of about 10%.", "Where the asymmetry is near 1, Vzz's sign and axis say little."]}, "run_times": {"this_property": ["r²SCAN single point with electric field gradients (31 atoms, 96 k-points): 13 s on 16 vCPUs (AMD EPYC).", "r²SCAN single point (31 atoms, 96 k-points): 24 s on 16 vCPUs (AMD EPYC).", "Together these used 9.9 vCPU-minutes."]}}